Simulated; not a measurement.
{"formula": "K6Co2O7", "space_group": "P2_1/c", "property": "refractive index and optical absorption", "method": {"name": "r²SCAN+U by independent particles, moved to HSE06's gap, without excitons, local fields, phonons or spin–orbit coupling", "program": "dft", "known_error": "We have no test on magnets, and in our tests on 54 other crystals with direct gaps over 1.2 eV, it missed the refractive index measured below the gap by 3% on average."}, "notes": ["In a magnet one shift for all transitions is crude, and those within an ion's own shell, which colour many such crystals, are missing.", "The onsets share the error of HSE06's gap. In our tests on 44 magnetic insulators of 3d metals, HSE06 missed the measured gap, mostly an edge of absorption, by 0.7 eV on average, and was usually too wide.", "Coordinates of k are in the reciprocal axes of the conventional cell.", "The remaining notes are on the crystal's structure and ground state.", "In our tests on oxides, the gap in r²SCAN with a U missed measured ones by 0.5 eV on average, and was about as often too wide as too narrow.", "r²SCAN+U can choose the wrong magnetic order, or give one to a crystal that really has none."], "structure": {"cell": {"a": 6.551, "b": 9.07, "c": 11.023, "beta": 124.07}, "sites": [["K", "4e", 0.0808, 0.204, 0.2134], ["K", "4e", 0.3046, 0.5259, 0.0591], ["K", "4e", 0.4385, 0.1513, 0.0703], ["Co", "4e", 0.1883, 0.6428, 0.6357], ["O", "2a", 0, 0, 0], ["O", "4e", 0.0041, 0.1987, 0.4303], ["O", "4e", 0.2508, 0.5922, 0.8087], ["O", "4e", 0.4658, 0.6655, 0.6428]], "relaxed_in": "r²SCAN+U (U = 2.3 eV on Co)", "starting_structure": "a calculated one from the Materials Project"}, "values": {"refractive_index_at_long_wavelengths": 1.8, "electronic_permittivity": 3.25, "refractive_index_at_589_nm": 1.89, "refractive_index_at_589_nm_by_polarisation": {"along b": 1.88, "at 18° from a": 1.89, "at 52° from c": 1.91}, "birefringence_at_long_wavelengths": 0.03, "birefringence_at_589_nm": 0.035, "abbe_number": 10, "onset_of_direct_absorption_at_1_per_μm_eV": 3.23, "onset_above_band_gap_eV": 0.0, "onset_of_direct_absorption_at_10_per_μm_eV": 3.27, "direct_absorption_at_589_nm_per_μm": 0, "efficiency_of_an_ideal_solar_cell_0.5_μm_thick_by_direct_absorption_percent": 2.5}, "ground_state": {"method": "r²SCAN+U", "program": "dft", "energy_above_hull_meV_per_atom": 0, "magnetic_order": "antiferromagnetic"}, "notes_on_the_results": {"notes": ["Every transition is moved up by 1.30 eV, which makes the least direct gap 3.23 eV, as in HSE06. That is also its band gap.", "The transition across r²SCAN+U's least direct gap, at the zone-boundary point k = (0.5, 0.5, 0), is weak: its Kane energy 2|p|²/m is 0.07 eV, as a mean over polarisations. That is summed over the 2 transitions within about 0.03 eV of the lowest. The first transition at that point whose mean Kane energy is 1 eV or more lies 1.40 eV higher. But absorption is strong just above that gap, so the transition across the least direct gap doesn't describe the edge.", "The polarisations' onsets lie close together: their spread, from where one reaches 1 per μm to where all do, is 0.04 eV.", "Up to 10 eV, the mean ε₂, smoothed, has 7 peaks, of which the lowest in energy and the most prominent are 1.5 at 3.5 eV, 3.2 at 4.0 eV, 5.2 at 4.5 eV and 4.1 at 6.9 eV."]}, "run_times": {"this_property": ["HSE06 single point with band energies, 2 runs (30 atoms, 16 k-points, spin-polarised): 79 s (bands at 1 k-point) and 1.9 min (bands at 4 k-points) on 32 vCPUs (AMD EPYC).", "r²SCAN+U single point with independent-particle optics, 2 runs (30 atoms, 72 k-points, spin-polarised): 2.3 min (1 k-point for the optics, 66 empty bands) and 43 min (127 empty bands) on 16 vCPUs (AMD EPYC).", "Together these used 14 vCPU-hours."]}}